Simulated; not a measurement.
{"formula": "YbO(OH)", "space_group": "Pnma", "property": "relaxed structure and formation energy", "method": {"name": "r²SCAN", "program": "our DFT code", "known_error": "On oxides and halides in our tests, it missed measured formation enthalpies by 0.07 eV per atom and volumes by 1% on average. Its competing phases and elements may have used any of our builds. Put on one zero, their energies agreed within 0.13 meV per atom in nine of ten, but about one magnetic run in fifty ended in another state."}, "notes": ["A learned potential took the relaxation's first steps, and DFT finished it. No distortion of lower symmetry was looked for, except any that an order of spins or orbitals brings, so the crystal may be unstable against one.", "The values with spin–orbit coupling rest on a further run, with no atom moved and the spins started along c. All the others leave it out. In our tests on six compounds, our DFT code and VASP differed by 0.01 eV per atom on average in the coupling's effect on the formation energy.", "The hull is built from a list of measured and predicted phases of these elements, in the same method. Most of those were relaxed by a learned potential and then loosely by DFT, which in a few left the potential's cell as it was.", "The formation energy leaves out zero-point energy, which matters with so much hydrogen.", "A label such as O1 counts that element's sites, in the structure's order.", "The formation energy is relative to fcc Yb, O₂ molecules and H₂ molecules.", "r²SCAN binds trivalent Yb too weakly, by about 0.6 eV for each Yb atom beyond its usual error, and divalent YbCl₂ by 0.4, in our tests against measurement. It also puts Yb's filled 4f levels too high, which narrows the gap of a compound of divalent Yb or closes it.", "Beside the open 4f shell of trivalent Ce, Eu or Yb, the gap in r²SCAN usually opens at the 4f levels, and was 4 to 8 times too narrow in our tests on five oxides.", "With spin–orbit coupling a gap in r²SCAN is usually too narrow, so it needn't be nearer the real one than the gap without.", "r²SCAN can choose the wrong magnetic order, or give one to a crystal that really has none."], "caution": "Some of these results are doubtful; see the notes after them.", "values": {"formation_energy_eV_per_atom": -2.565, "energy_above_hull_meV_per_atom": 27, "cohesive_energy_eV_per_atom": 5.08, "band_gap_eV": 0.66, "gap_is_direct": true, "least_direct_gap_eV": 0.66, "density_g_per_cm3": 7.44, "volume_Å3_per_atom": 11.5, "magnetic_order": "ferromagnetic", "kind_of_order_is_decided_in_this_method": false, "net_moment_μB_per_formula_unit": 1.0, "formation_energy_with_spin_orbit_eV_per_atom": -2.596, "band_gap_with_spin_orbit_eV": 0.5, "dimensions_of_bonding": 3, "is_polar": false, "nearest_neighbours_Å": {"O–H": 0.99, "Yb–O": 2.17}, "neighbours": {"Yb": "6 O at 2.17 to 2.34 Å [YbO₆ octahedron, angles 75 to 105°]", "O1": "1 H at 1.78 Å (bonded to another atom) and 3 Yb (2 at 2.17 and 1 at 2.18 Å)", "O2": "1 H at 0.99 Å and 3 Yb (1 at 2.31 and 2 at 2.34 Å)", "H": "1 O at 0.99 Å, facing 1 O at 1.78 Å (O–H···O 166°)"}, "shortest_distances_of_other_pairs_Å": {"Yb–Yb": 3.44}, "lowest_mixture_of_other_formulas": [{"formula": "Yb(OH)3", "space_group": "R-3", "share_of_atoms": 0.583, "formation_energy_eV_per_atom": -1.931, "structure_is_by_analogy": true}, {"formula": "Yb2O3", "space_group": "Ia-3", "share_of_atoms": 0.417, "formation_energy_eV_per_atom": -3.469, "structure_is_from": "the Materials Project"}], "energy_above_that_mixture_meV_per_atom": 6}, "structure": {"cell": {"a": 10.798, "b": 3.439, "c": 4.956}, "sites": [["Yb", "4c", 0.1442, 0.25, 0.0946], ["O", "4c", 0.3087, 0.25, 0.8404], ["O", "4c", 0.4338, 0.25, 0.3243], ["H", "4c", 0.4017, 0.25, 0.1379]], "relaxed_in": "r²SCAN", "before_relaxation": {"source": "a guess, made by putting other elements into another crystal's structure, and relaxing or resizing it with learned potentials", "space_group": "Pnma", "cell": {"a": 10.712, "b": 3.425, "c": 4.963}, "sites": [["Yb", "4c", 0.1444, 0.25, 0.0875], ["O", "4c", 0.3107, 0.25, 0.8384], ["O", "4c", 0.4342, 0.25, 0.319], ["H", "4c", 0.4038, 0.25, 0.13]]}}, "notes_on_the_results": {"notes": ["Through its 6 O, Yb shares edges with 4 Yb, and corners with 4 Yb (Yb–O–Yb 121°).", "The crystal lies 27 meV per atom above another structure of this formula, one from the Materials Project in space group P2_1/m. That structure has a formation energy of −2.592 eV per atom and 10.5 Å³ per atom, and is listed with 8 atoms in its primitive cell. On its own mesh of k-points, that structure's gap is 0.7 eV in r²SCAN (a full calculation may find another magnetic order, and a gap that differs by about 1 eV). The Materials Project or the COD lists a sample in that space group.", "The relaxed crystal is itself among the listed phases, one built by analogy with a form of TmO₂H.", "The magnetic order is undecided, since the lowest states are too close to rank with confidence.", "The gap depends on the order: in r²SCAN and on the same k-points, another state, with opposed spins and no net moment, has a gap that is 0.14 eV wider.", "The band gap is direct, at Γ. Both edges of the gap belong to the minority spin."]}, "run_times": {"relaxation_and_ground_state": ["The learned potential PET-MAD, first guess at the structure, which DFT may not use (16 atoms): 16 s on 4 vCPUs (AMD EPYC).", "Our DFT code, r²SCAN single point, 8 runs (16 atoms): from 13 s (64 k-points, light settings) to 53 s (64 k-points, spin-polarised, light settings) on 4 vCPUs (Intel Xeon), summing to 4.5 min.", "Our DFT code, r²SCAN single point, 12 runs (spin-polarised): from 9 s (32 atoms, 32 k-points, light settings) to 37 s (16 atoms, 216 k-points) on 16 vCPUs, summing to 3.6 min.", "Our DFT code, r²SCAN relaxation (16 atoms, 100 k-points, spin-polarised, 8 steps): 17 s on 16 vCPUs (Intel Xeon).", "Our DFT code, r²SCAN single point with band energies, 2 runs (16 atoms, 216 k-points, spin-polarised): 16 s (bands at 12 k-points) and 33 s (bands at 150 k-points) on 16 vCPUs (Intel Xeon).", "Our DFT code, r²SCAN single point with band energies (16 atoms, 64 k-points, bands at 16 k-points, spin-polarised): 52 s on 4 vCPUs (Intel Xeon).", "Our DFT code, r²SCAN+SOC single point with band energies, 2 runs (16 atoms, 64 k-points): 30 s (bands at 16 k-points) and 34 s (with a search for the band edges over many further k-points) on 16 vCPUs (Intel Xeon).", "Together these used 1.9 vCPU-hours."]}}